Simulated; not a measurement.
{"reaction": "Cu(acac)(CNMe) → Cu(acac) + CNMe", "what": "Loss of CNMe from (acetylacetonato)(methyl isocyanide)copper as a neutral molecule, in the gas", "ligands": {"acac": "acetylacetonato", "CNMe": "methyl isocyanide"}, "about": "Each species is calculated as one uncharged molecule in vacuum, in its lowest form found, whatever its form in a real solid, liquid or vapour. Molecules are chosen to fill series, and some have never been made.", "series": ["Loss of L from Cu(acac)L as a neutral molecule, in the gas", "Loss of CNMe from Cu(CNMe)Z as a neutral molecule, in the gas"], "method": {"program": "The DFT code, in Gaussian basis sets, with all electrons and scalar relativity (X2C).", "structures": "Shapes, conformers and spins were searched with the learned potential OrbMol-v2. The lowest few of each spin were then relaxed in PBE0-D3(BJ), which also gave the harmonic vibrations. That used x2c-TZVPPall on C and H, and the energies' basis on other atoms.", "energies": "Single points on those structures, each with a search for lower electronic states, in x2c-TZVPPall (quadruple zeta from K on) with added diffuse functions, and with no counterpoise correction. Open shells are unrestricted, and so is a singlet where that lowers it. Each species has the spin that is lowest in ωB97M-V, which is the main method. ωB97M(2) is a double hybrid. Its second-order term can fail badly for a partly filled d shell, above all in the first row.", "CCSD(T)": "On restricted Hartree–Fock orbitals, in x2c-TZVPPall, plus MP2's change on going to x2c-QZVPPall with added diffuse functions. Hf to Hg instead have cc-pwCVTZ-PP and cc-pwCVQZ-PP, with core potentials. The valence is correlated, with any shells just under it, and the rest is frozen. It isn't extrapolated to a complete basis.", "thermal_terms": "An ideal gas at 1 bar, of rigid rotors with PBE0-D3(BJ)'s unscaled harmonic vibrations. The entropy of modes under about 100 cm⁻¹ is damped by Grimme's formula. Only one conformer counts, so entropies and free energies of floppy molecules are rough. All the methods share these terms, and the spin–orbit shift.", "charges_and_bond_orders": "Intrinsic charges and spin populations come from the DFT code's own form of intrinsic atomic orbitals, and bond orders are Wiberg–Mayer indices in similar orbitals.", "spin_orbit_coupling": "Only degenerate radicals' first-order lowering is counted, from their PBE0 orbitals, or for a free atom from the DFT code's built-in PBE atom."}, "check_against_measurements": "On 25 measured binding enthalpies of neutral ligands (mostly CO on transition metals, and amines and ethers on group 13), ωB97M-V is off by a mean of 13 kJ/mol (12%), and misses the marks that were set beforehand. Its changes between like molecules are 52% off, and 23 of the 27 clear ones have the right sign. The other methods' mean errors are PBE0-D3(BJ) 14% (a miss), r²SCAN-D4 17% (a miss), ωB97M(2) 27% (a miss), CCSD(T) 9.9% on 18. CCSD(T)'s leaves out 2 cases with a free Cu atom or opposed spins, withheld by a rule made after this check showed that such values can be far off.", "check_of_the_search": "Of 139 random reactions that were searched again, with 2.5 times the effort and other random starts, 0 of 263 species and 2 of 32 saddles came out over 4 kJ/mol lower. The largest fall in a barrier was 41 kJ/mol (13%). The reaction enthalpies moved by a mean of 0.1 kJ/mol (0.04%). That leaves out 1 whose repeat hadn't ended.", "products_less_reactants": {"enthalpy_at_298_K_kJ_per_mol": {"ωB97M-V": 158.8, "PBE0-D3(BJ)": 179.2, "r²SCAN-D4": 213.1, "ωB97M(2)": 191.5, "CCSD(T)": 174.3}, "agreement": "The 5 values agree on its sign. They span 54 kJ/mol, or 34% of ωB97M-V's.", "its_parts_kJ_per_mol": {"ωB97M-V electronic energy": 165.4, "spin–orbit shift": 0.0, "PBE0-D3(BJ) zero-point energy": -5.3, "heating to 298 K": -1.2}, "PBE0-D3(BJ)_entropy_at_298_K_J_per_mol_K": 137, "ωB97M-V_Gibbs_energy_at_1_bar_kJ_per_mol": {"298 K": 118, "500 K": 88, "700 K": 58}, "D3(BJ)_dispersion's_part_of_PBE0's_value_kJ_per_mol": 5.0}, "the_broken_bond_in_PBE0-D3(BJ)": {"ligand": "CNMe", "distances_Å": {"Cu–C": 1.789}, "bond_order": 0.67, "relaxed_force_constant_N_per_m": 256, "ligand's_intrinsic_charge_e": -0.02, "ligand's_Bader_charge_e": 0.0, "electronic_energy_to_part_the_unrelaxed_fragments_kJ_per_mol": 206, "their_relaxation_afterwards_kJ_per_mol": {"the rest": -21, "the ligand": 0}}, "ceilings_on_the_rate": {"method": "A rough ceiling, as no path was searched: the equilibrium constant, times the rate at which the two products would rejoin if every collision of hard spheres 5 Å across did so, and at most kT/h. A barrier to rejoining, a change of spin or the need to line up makes the real rate lower, perhaps by powers of ten. It's the forward rate alone, in the high-pressure limit, so a small molecule at a reactor's pressure can be far slower, and a surface far faster. The rates aren't checked against measurements, and an error of 10 kJ/mol changes one 8-fold at 300 °C. The methods share their entropies, whose error can be tenfold too, and isn't in the spread.", "200 °C": {"log10_of_the_rate_per_s": {"ωB97M-V": -0.3, "PBE0-D3(BJ)": -2.6, "r²SCAN-D4": -6.3, "ωB97M(2)": -3.9, "CCSD(T)": -2.0}, "spread_across_methods_in_powers_of_ten": 6.0, "in_ωB97M-V": {"set_by": "the products' parting", "ΔH_kJ_per_mol": 156, "log10_of_the_prefactor_of_exp(−ΔH/RT)_per_s": 16.9}}, "300 °C": {"log10_of_the_rate_per_s": {"ωB97M-V": 2.8, "PBE0-D3(BJ)": 0.9, "r²SCAN-D4": -2.2, "ωB97M(2)": -0.2, "CCSD(T)": 1.4}, "spread_across_methods_in_powers_of_ten": 4.9, "in_ωB97M-V": {"set_by": "the products' parting", "ΔH_kJ_per_mol": 155, "log10_of_the_prefactor_of_exp(−ΔH/RT)_per_s": 16.9}}, "400 °C": {"log10_of_the_rate_per_s": {"ωB97M-V": 4.9, "PBE0-D3(BJ)": 3.3, "r²SCAN-D4": 0.7, "ωB97M(2)": 2.4, "CCSD(T)": 3.7}, "spread_across_methods_in_powers_of_ten": 4.2, "in_ωB97M-V": {"set_by": "the products' parting", "ΔH_kJ_per_mol": 153, "log10_of_the_prefactor_of_exp(−ΔH/RT)_per_s": 16.8}}}, "species": [{"species": "Cu(acac)(CNMe)", "name": "(acetylacetonato)(methyl isocyanide)copper", "formula": "C7H10CuNO2", "spin": "singlet", "starts_relaxed": {"by the learned potential": 48, "by DFT, until clearly higher": 1}, "in_PBE0-D3(BJ)": {"bonds_to_the_centre": [{"ligand": "acac", "count": 1, "binds": "by 2 of its 2 possible donor atoms", "distances_Å": {"Cu–O": [1.949, 1.95]}, "sum_of_those_bonds'_orders": 0.4, "ligand's_intrinsic_charge_e": -0.76}, {"ligand": "CNMe", "count": 1, "distances_Å": {"Cu–C": 1.789}, "bond_order": 0.67, "relaxed_force_constant_N_per_m": 256, "ligand's_intrinsic_charge_e": -0.02}], "angles_degrees": {"C–Cu–O": [133], "O–Cu–O": [95]}, "centre's_charge_e": {"intrinsic": 0.79, "Bader": 0.74}, "dipole_moment_D": 4.55, "highest_filled_level_eV": -5.73, "orbital_gap_eV": 5.19, "zero_point_energy_kJ_per_mol": 419.8, "entropy_at_298_K_J_per_mol_K": 498, "strongest_harmonic_infrared_bands_[cm⁻¹,km/mol]": [[1452, 229], [1514, 227], [1571, 434], [1659, 640], [2293, 880]], "atoms_Å": "Cu 0.000 0.000 0.000; C -3.270 2.548 -0.812; C -2.420 1.512 -0.130; O -1.300 1.291 -0.667; C -2.917 0.886 1.020; C -2.245 -0.092 1.764; C -2.920 -0.662 2.981; O -1.099 -0.556 1.512; H -3.442 2.243 -1.846; H -2.724 3.493 -0.843; H -4.228 2.700 -0.316; H -3.898 1.183 1.362; H -2.289 -0.486 3.854; H -3.906 -0.234 3.155; H -3.010 -1.744 2.864; C 1.621 -0.498 -0.570; N 2.676 -0.821 -0.939; C 3.955 -1.208 -1.375; H 3.865 -1.871 -2.236; H 4.480 -1.731 -0.576; H 4.529 -0.327 -1.665"}}, {"species": "Cu(acac)", "name": "(acetylacetonato)copper", "formula": "C5H7CuO2", "spin": "singlet", "spins_tried": ["singlet", "triplet"], "starts_relaxed": {"by the learned potential": 30, "by DFT, until clearly higher": 2}, "in_PBE0-D3(BJ)": {"bonds_to_the_centre": [{"ligand": "acac", "count": 1, "binds": "by 2 of its 2 possible donor atoms", "distances_Å": {"Cu–O": [1.877, 1.877]}, "sum_of_those_bonds'_orders": 0.59, "ligand's_intrinsic_charge_e": -0.72}], "angles_degrees": {"O–Cu–O": [115]}, "centre's_charge_e": {"intrinsic": 0.71, "Bader": 0.69}, "dipole_moment_D": 0.89, "highest_filled_level_eV": -5.9, "orbital_gap_eV": 4.65, "zero_point_energy_kJ_per_mol": 295.5, "entropy_at_298_K_J_per_mol_K": 389, "strongest_harmonic_infrared_bands_[cm⁻¹,km/mol]": [[1438, 440], [1470, 78], [1496, 187], [1552, 335], [1607, 384]], "atoms_Å": "Cu 0.000 0.000 0.000; C -3.545 -0.303 1.868; C -2.378 0.107 1.014; O -1.358 -0.647 1.123; C -2.526 1.251 0.203; C -1.638 1.881 -0.692; C -2.121 3.107 -1.413; O -0.445 1.539 -0.979; H -4.401 0.359 1.760; H -3.230 -0.323 2.913; H -3.837 -1.321 1.603; H -3.492 1.729 0.281; H -1.451 3.939 -1.186; H -3.139 3.381 -1.148; H -2.060 2.933 -2.489"}}, {"species": "CNMe", "name": "methyl isocyanide", "formula": "C2H3N", "smiles": "[C-]#[N+]C", "spin": "singlet"}], "run_times": ["search over shapes, conformers and spins, with the learned potential OrbMol-v2, 3 runs (6 to 21 atoms): 15 to 181 s each on 4 vCPUs (AMD EPYC).", "PBE0-D3(BJ) relaxations and vibrations, in the DFT code, 2 runs (15 to 21 atoms): 197 to 315 s each on 8 vCPUs (AMD EPYC).", "single points in four functionals, with PBE0's charges and bond orders, in the DFT code, 2 runs (15 to 21 atoms): 192 to 237 s each on 8 vCPUs (AMD EPYC).", "PBE0-D3(BJ) relaxations and vibrations, in the DFT code (6 atoms): 20 s on 4 vCPUs (AMD EPYC).", "single points in four functionals, with PBE0's charges and bond orders, in the DFT code (6 atoms): 32 s on 4 vCPUs (AMD EPYC).", "CCSD(T) in a triple-zeta basis, and MP2 in a quadruple-zeta one, in the DFT code (21 atoms): 31 s on one H200.", "CCSD(T) in a triple-zeta basis, and MP2 in a quadruple-zeta one, in the DFT code (15 atoms): 225 s on 16 vCPUs (AMD EPYC).", "CCSD(T) in a triple-zeta basis, and MP2 in a quadruple-zeta one, in the DFT code (6 atoms): 10 s on 4 vCPUs (AMD EPYC).", "PBE0-D3(BJ) single points of the two unrelaxed fragments, in the DFT code (15 atoms): 28 s on 8 vCPUs (Intel Xeon)."]}